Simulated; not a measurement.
{"formula": "Li3AlF6", "space_group": "Pna2_1", "property": "point defect", "of": {"defect": "F vacancy", "site": ["F", "4a", 0.0279, 0.0971, 0.6445]}, "method": {"name": "DD-RSH-CAM supercell at one k-point, with the atoms held where r²SCAN left them after a search in PBEsol, and corrected for its size", "program": "VASP 6.6.1, with our DFT code for the band gap and the permittivities, and pydefect 0.10.1 for the correction", "known_error": "Seven anion vacancies' levels were 0.2 eV from measured ones on average."}, "notes": ["In our tests on seven alkali halides, DD-RSH-CAM's gap was within 0.45 eV of the measured one in five, and 0.8 and 1.3 eV too wide in the two fluorides. So this gap may be too wide, and levels may lie nearer one edge or both than is given.", "The remaining notes are on the crystal's structure and ground state.", "The gap of a halide in r²SCAN is typically 25 to 35% too narrow, by our tests."], "caution": "Some of these results are doubtful; see the notes after them.", "values": {"host_band_gap_eV": 15.56, "stable_charges": [1, 0, -1], "transition_levels": [{"charges": "+1/0", "above_valence_band_eV": 11.16, "below_conduction_band_eV": 4.4}, {"charges": "0/-1", "above_valence_band_eV": 11.84, "below_conduction_band_eV": 3.72}]}, "structure": {"cell": {"a": 9.433, "b": 8.188, "c": 4.853}, "sites": [["Li", "4a", 0.1041, 0.0474, 0], ["Li", "4a", 0.1253, 0.6452, 0.4892], ["Li", "4a", 0.1464, 0.4517, 0.994], ["Al", "4a", 0.1285, 0.2597, 0.496], ["F", "4a", 0.0127, 0.4101, 0.6645], ["F", "4a", 0.0241, 0.257, 0.1847], ["F", "4a", 0.0279, 0.0971, 0.6445], ["F", "4a", 0.2255, 0.4334, 0.356], ["F", "4a", 0.237, 0.2659, 0.8009], ["F", "4a", 0.2458, 0.1173, 0.3221]], "relaxed_in": "r²SCAN", "starting_structure": "a calculated one from the Materials Project"}, "ground_state": {"method": "r²SCAN", "program": "our DFT code", "energy_above_hull_meV_per_atom": 0, "magnetic_order": "none"}, "notes_on_the_results": {"notes": ["Charges from +1 to −1 were calculated, in a supercell of 80 atoms whose images lie 9.5 Å apart. There, at one mean-value k-point, away from Γ, VASP relaxed nine defect structures with PBEsol, and then, with r²SCAN, the best at each charge that the defect held. A relaxation stops, often at its first step in the second functional, once it is predicted to gain under 4 meV more in the first or 8 meV in the second, and that gain is counted. One that runs out of steps may have up to 50 meV left. The size correction (after Kumagai and Oba) uses a static permittivity of 6.8 to 7.7 by axis. Of three sites it is on the one that is lowest at a charge of +1, by 0.00 and 0.03 eV in PBEsol. Its other charges were started only there, and on another site its levels may differ. Of the six sites that F has, only three were calculated.", "VASP then ran DD-RSH-CAM on three of the defect's structures and on the perfect cell, with the atoms held. Those are the states that were stable in r²SCAN or might become so, and the hybrid hasn't tested any other charge. The valence-band top is the perfect cell's highest level, moved by r²SCAN's step from its k-point to the true top, and the gap of 15.6 eV is DD-RSH-CAM's by our DFT code. DD-RSH-CAM's share of exact exchange falls from 100% at short range to 52% at long range, which is the inverse of the crystal's electronic permittivity, and is half way between at 0.3 Å.", "As the Fermi level rises through the gap, the defect's charge goes from +1 to 0, then −1. (+1/0) lies 11.16 eV above the valence-band top and 4.40 eV below the conduction-band bottom. (0/−1) lies 11.84 eV above the valence-band top and 3.72 eV below the conduction-band bottom.", "Counting from the valence-band top, the study from r²SCAN's energies, in HSE06's gap of 10.7 eV, has (+1/0) at 7.52 eV; (0/−1) at 8.44 eV. That puts (+1/0) 3.18 eV and (0/−1) 2.26 eV below HSE06's conduction-band bottom.", "At a charge of +1, its nearest Al (at first 1.79 Å away) moves about 0.25 Å outwards, and its 2 nearest Li (at first 1.86 to 1.91 Å away) move about 0.35 Å outwards. At a charge of 0, with one unpaired electron and 48% of the atoms' spin on one Al, its nearest Al (at first 1.79 Å away) moves about 0.05 Å inwards, and its 2 nearest Li (at first 1.86 to 1.91 Å away) move about 0.05 Å outwards. At a charge of −1, its nearest Al (at first 1.79 Å away) moves about 0.3 Å inwards, and its 2 nearest Li (at first 1.86 to 1.91 Å away) move about 0.15 Å inwards.", "Another form of this crystal is 2 meV per atom lower, so this one may be unstable to a distortion that this supercell can't hold."]}, "run_times": {"this_property": ["Our DFT code, r²SCAN DFPT permittivity and Born charges with their ground state (40 atoms, 45 k-points, further k-points of its own for the field's response): 13 s on 16 vCPUs (AMD EPYC).", "Our DFT code, RPA@r²SCAN dielectric matrix at one q-point with its ground state (40 atoms, 2 k-points, 1,564 empty bands, 150 eV screening cutoff): 82 s on 16 vCPUs (Intel Xeon).", "Our DFT code, DD-RSH-CAM single point (40 atoms, 16 k-points): 1.8 min on 16 vCPUs (AMD EPYC).", "Our DFT code, r²SCAN single point (40 atoms, 45 k-points): 24 s on 4 vCPUs (Intel Xeon).", "Our DFT code, HSE06 single point (40 atoms, 16 k-points): 1.8 min on 16 vCPUs (AMD EPYC).", "Our DFT code, r²SCAN single point with band energies (40 atoms, 54 k-points, bands at 4 k-points): 10 s on 16 vCPUs (AMD EPYC).", "Our DFT code, r²SCAN DFPT Γ-point phonons, permittivity and Born charges with their ground state (40 atoms, 45 k-points, further k-points of its own for the field's response): 2.6 min on 16 vCPUs (AMD EPYC).", "pydefect, finite-size charge corrections, 10 runs: 2 to 4 s each on 4 vCPUs, summing to 25 s.", "Its runs, timed or not, include those on the perfect crystal, and the semilocal search for the defect's structures."]}}